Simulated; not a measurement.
{"formula": "Ba3SrO4", "space_group": "Cmmm", "property": "point defect", "of": {"defect": "interstitial H"}, "method": {"name": "DD-RSH-CAM supercell at one k-point, with the atoms held where r²SCAN left them after a search in PBEsol, and corrected for its size", "program": "VASP 6.6.1, with our DFT code for the band gap and the permittivities, and pydefect 0.10.1 for the correction", "known_error": "Hydrogen's levels were 0.13 eV from measured ones on average in eight semiconductors, though in wide gaps it came out deep where a shallow state is also seen."}, "notes": ["Charges from +1 to −1 were calculated, in a supercell of 48 atoms whose images lie 10.2 Å apart. There, at one mean-value k-point, away from Γ, VASP relaxed twelve defect structures with PBEsol, and then, with r²SCAN, the best at each charge that the defect held. A relaxation stops, often at its first step in the second functional, once it is predicted to gain under 4 meV more in the first or 8 meV in the second, and that gain is counted. One that runs out of steps may have up to 50 meV left. The size correction (after Kumagai and Oba) uses a static permittivity of 49 to 64 by axis.", "Only its likeliest places were calculated, so a lower one may have been missed. Only the nearest neighbours are listed, so longer bonds may be left out.", "In our tests on nine oxides of Zn, Cd or main-group metals, DD-RSH-CAM's gap was always wider than the measured one, by 0.7 eV on average. So this gap may be too wide, and levels may lie nearer one edge or both than is given.", "The remaining notes are on the crystal's structure and ground state.", "The gap in r²SCAN is typically 20 to 30% too narrow, by our tests."], "structure": {"cell": {"a": 7.719, "b": 10.903, "c": 3.853}, "sites": [["Ba", "2a", 0, 0, 0], ["Ba", "4f", 0.25, 0.25, 0.5], ["Sr", "2b", 0.5, 0, 0], ["O", "4h", 0.2595, 0, 0.5], ["O", "4i", 0, 0.2559, 0]], "relaxed_in": "r²SCAN", "starting_structure": "a calculated one from the Alexandria database"}, "values": {"host_band_gap_eV": 4.72, "stable_charges": [1, -1], "transition_levels": [{"charges": "+1/-1", "above_valence_band_eV": 3.78, "below_conduction_band_eV": 0.94}]}, "ground_state": {"method": "r²SCAN", "program": "our DFT code", "energy_above_hull_meV_per_atom": 24, "magnetic_order": "none"}, "notes_on_the_results": {"notes": ["VASP then ran DD-RSH-CAM on three of the defect's structures and on the perfect cell, with the atoms held. Those are the states that were stable in r²SCAN or might become so, and the hybrid hasn't tested any other charge. The valence-band top is the perfect cell's highest level, moved by r²SCAN's step from its k-point to the true top, and the gap of 4.7 eV is DD-RSH-CAM's by our DFT code. DD-RSH-CAM's share of exact exchange falls from 100% at short range to 26% at long range, which is the inverse of the crystal's electronic permittivity, and is half way between at 0.4 Å.", "As the Fermi level rises through the gap, the defect's charge goes from +1 to −1. (+1/−1) lies 3.78 eV above the valence-band top and 0.94 eV below the conduction-band bottom. It takes more than one electron at once (negative U), and there the charge 0 lies 0.94 eV higher by a hydrogen-like estimate.", "Counting from the valence-band top, the study from r²SCAN's energies, in HSE06's gap of 3.4 eV, has (+1/−1) at 2.68 eV. That puts (+1/−1) 0.72 eV below HSE06's conduction-band bottom.", "At a charge of +1, it has 1 O at 0.97 Å. At a charge of −1, it has 4 Ba at 2.30 to 2.36 Å and 4 O at 2.64 to 2.68 Å."]}, "run_times": {"this_property": ["Our DFT code, r²SCAN DFPT permittivity and Born charges with their ground state (8 atoms, 96 k-points, further k-points of its own for the field's response): 14 s on 16 vCPUs (AMD EPYC).", "Our DFT code, RPA@r²SCAN dielectric matrix at one q-point with its ground state (8 atoms, 2 k-points, 676 empty bands, 150 eV screening cutoff): 8 s on 16 vCPUs (AMD EPYC).", "Our DFT code, DD-RSH-CAM single point (8 atoms, 54 k-points): 26 s on 16 vCPUs (AMD EPYC).", "Our DFT code, DD-RSH-CAM's screened stand-in single point with band energies (8 atoms, 54 k-points, bands at 1 k-point): 34 s on 16 vCPUs (AMD EPYC).", "Our DFT code, r²SCAN single point (8 atoms, 54 k-points): 5 s on 4 vCPUs (AMD EPYC).", "Our DFT code, HSE06 single point with band energies (8 atoms, 54 k-points, bands at 1 k-point): 27 s on 16 vCPUs (AMD EPYC).", "Our DFT code, r²SCAN single point with band energies (8 atoms, 128 k-points, bands at 4 k-points): 7 s on 4 vCPUs (AMD EPYC).", "Our DFT code, r²SCAN DFPT Γ-point phonons, permittivity and Born charges with their ground state (8 atoms, 96 k-points, further k-points of its own for the field's response): 20 s on 16 vCPUs (AMD EPYC).", "pydefect, finite-size charge corrections, 14 runs: 2 to 3 s each on 4 vCPUs (AMD EPYC), summing to 31 s.", "Its runs, timed or not, include those on the perfect crystal, and the semilocal search for the defect's structures."]}}